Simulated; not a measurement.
{"material": "amorphous Ta₀.₉Sn₀.₁O₂.₄₅ on 4H-SiC", "family": "amorphous insulators on GaN and silicon carbide", "design": {"channel": "4H-SiC", "host": "Ta", "guest": "Sn", "share": 0.1, "nitrogen": 0}, "what": "one periodic stack of amorphous Ta₀.₉Sn₀.₁O₂.₄₅ and 4H-SiC(0001), with two interfaces", "formula": "Sn3Ta24C120H24O78Si120", "method": "Quenched from the melt with the learned potential PET-MAD, and partly relaxed in r²SCAN with the channel's inner planes held. The barriers use this stack's line-up, HSE06 edges for the channel, and dielectric-dependent PBE0 edges for the vibrating glass. The channel is two mirrored halves, whose backs are capped with hydrogen and face each other across a gap.", "check_against_measurements": {"summary": "Barriers for holes were compared with 18 photoemission values from three groups, mostly of simple oxides on GaN. A change of insulator within one group's values was 0.63 eV off, against 1.03 eV for predicting no change, but among the metal oxides alone it was hardly better than predicting no change. Barriers for electrons failed the same check (1.6 eV off, no better than no change), and oxynitrides, the interface's own dipole and the other properties are unchecked.", "properties": {"barrier for holes": {"bar": "missed, with an error in a change of 0.63 eV, where 0.5 was allowed and predicting no change gives 1.03", "least_change_taken_as_resolved": "0.65 eV"}}, "failed": {"barrier for electrons": "an error in a change of 1.63 eV, against a bar of 0.50 and 1.60 for predicting no change"}}, "known_limit": "Against 12 measured cases on GaN and SiC, ten of this method's conduction edges were within about 0.8 eV, as often high as low. MgO's was about 3 eV too low, and that of an oxide of Al and Ti 1.5 eV too high. So a change in the barrier for electrons between insulators was no better than predicting none.", "caveats": ["By our own rule, a cell is partly crystallised if its cations' strongest Bragg peak is over half a perfect crystal's. Glassy ones have 0.15 to 0.4 of it, and some lie between.", "The hybrid's gaps of these glasses can miss those of real films by about 2 eV either way. Silica's is 9.9 eV against a measured 8.9 (Afanas'ev and Stesmans, 2000), and MgO's barriers on GaN are 2.3 eV for holes and 0.1 for electrons, against a measured 1.2 and 2.8 (Supardan and colleagues, 2019)."], "quench_ps": 13.8, "partly_crystallised": false, "strongest_bragg_peak_of_the_cations": 0.229, "barriers_ev": {"electrons": 0.22, "holes": 2.298}, "r2scan_gap_at_one_k_point_ev": 2.385, "largest_force_left_ev_angstrom": 0.104, "structure_from_learned_potential": {"lattice_angstrom": [[9.228, 5.328, 0.0], [-9.228, 5.328, 0.0], [0.0, 0.0, 45.411]], "sites_fractional": [["Si", 0.0014, 0.5005, 0.6021], ["Si", 0.1692, 0.836, 0.6041], ["Si", 0.0036, 0.0028, 0.6034], ["Si", 0.1615, 0.3321, 0.607], ["Si", 0.3341, 0.6696, 0.6055], ["Si", 0.3313, 0.1676, 0.6033], ["Si", 0.5026, 0.5, 0.6045], ["Si", 0.6701, 0.8375, 0.6034], ["Si", 0.5037, 0.002, 0.6033], ["Si", 0.6682, 0.3352, 0.6025], ["Si", 0.8345, 0.6689, 0.6028], ["Si", 0.8373, 0.1728, 0.6027], ["C", 0.1684, 0.6695, 0.5901], ["C", 0.3359, 0.0017, 0.59], ["C", 0.1667, 0.1684, 0.5896], ["C", 0.3342, 0.5011, 0.5922], ["C", 0.5021, 0.8345, 0.59], ["C", 0.4999, 0.3333, 0.5897], ["C", 0.6674, 0.6691, 0.5898], ["C", 0.8367, 0.0039, 0.5899], ["C", 0.6682, 0.1685, 0.5894], ["C", 0.8342, 0.5027, 0.5891], ["C", 0.0021, 0.8349, 0.5898], ["C", 0.0007, 0.3353, 0.5886], ["Si", 0.1672, 0.6673, 0.5484], ["Si", 0.3337, 0.0002, 0.5483], ["Si", 0.1664, 0.1673, 0.5484], ["Si", 0.3331, 0.4999, 0.5495], ["Si", 0.5001, 0.833, 0.5484], ["Si", 0.4994, 0.3332, 0.5482], ["Si", 0.6662, 0.667, 0.5482], ["Si", 0.8342, 0.001, 0.5482], ["Si", 0.6668, 0.1669, 0.5479], ["Si", 0.8335, 0.5005, 0.5478], ["Si", 0.0007, 0.8336, 0.5482], ["Si", 0.0005, 0.3334, 0.5479], ["C", 0.1667, 0.5, 0.5343], ["C", 0.3333, 0.8333, 0.5343], ["C", 0.1667, 1.0, 0.5343], ["C", 0.3333, 0.3333, 0.5343], ["C", 0.5, 0.6667, 0.5343], ["C", 0.5, 0.1667, 0.5343], ["C", 0.6667, 0.5, 0.5343], ["C", 0.8333, 0.8333, 0.5343], ["C", 0.6667, 1.0, 0.5343], ["C", 0.8333, 0.3333, 0.5343], ["C", 0.0, 0.6667, 0.5343], ["C", 0.0, 0.1667, 0.5343], ["Si", 0.1667, 0.5, 0.4926], ["Si", 0.3333, 0.8333, 0.4926], ["Si", 0.1667, 1.0, 0.4926], ["Si", 0.3333, 0.3333, 0.4926], ["Si", 0.5, 0.6667, 0.4926], ["Si", 0.5, 0.1667, 0.4926], ["Si", 0.6667, 0.5, 0.4926], ["Si", 0.8333, 0.8333, 0.4926], ["Si", 0.6667, 1.0, 0.4926], ["Si", 0.8333, 0.3333, 0.4926], ["Si", 0.0, 0.6667, 0.4926], ["Si", 0.0, 0.1667, 0.4926], ["C", 0.1667, 0.6667, 0.4787], ["C", 0.3333, 0.0, 0.4787], ["C", 0.1667, 0.1667, 0.4787], ["C", 0.3333, 0.5, 0.4787], ["C", 0.5, 0.8333, 0.4787], ["C", 0.5, 0.3333, 0.4787], ["C", 0.6667, 0.6667, 0.4787], ["C", 0.8333, 0.0, 0.4787], ["C", 0.6667, 0.1667, 0.4787], ["C", 0.8333, 0.5, 0.4787], ["C", 0.0, 0.8333, 0.4787], ["C", 0.0, 0.3333, 0.4787], ["Si", 0.1667, 0.6667, 0.4371], ["Si", 0.3333, 0.0, 0.4371], ["Si", 0.1667, 0.1667, 0.4371], ["Si", 0.3333, 0.5, 0.4371], ["Si", 0.5, 0.8333, 0.4371], ["Si", 0.5, 0.3333, 0.4371], ["Si", 0.6667, 0.6667, 0.4371], ["Si", 0.8333, 0.0, 0.4371], ["Si", 0.6667, 0.1667, 0.4371], ["Si", 0.8333, 0.5, 0.4371], ["Si", 0.0, 0.8333, 0.4371], ["Si", 0.0, 0.3333, 0.4371], ["C", 1.0, 0.5, 0.4234], ["C", 0.1667, 0.8333, 0.4234], ["C", 0.0, 0.0, 0.4234], ["C", 0.1667, 0.3333, 0.4234], ["C", 0.3333, 0.6667, 0.4234], ["C", 0.3333, 0.1667, 0.4234], ["C", 0.5, 0.5, 0.4234], ["C", 0.6667, 0.8333, 0.4234], ["C", 0.5, 1.0, 0.4234], ["C", 0.6667, 0.3333, 0.4234], ["C", 0.8333, 0.6667, 0.4234], ["C", 0.8333, 0.1667, 0.4234], ["Si", 1.0, 0.5, 0.3817], ["Si", 0.1667, 0.8333, 0.3817], ["Si", 0.0, 0.0, 0.3817], ["Si", 0.1667, 0.3333, 0.3817], ["Si", 0.3333, 0.6667, 0.3817], ["Si", 0.3333, 0.1667, 0.3817], ["Si", 0.5, 0.5, 0.3817], ["Si", 0.6667, 0.8333, 0.3817], ["Si", 0.5, 1.0, 0.3817], ["Si", 0.6667, 0.3333, 0.3817], ["Si", 0.8333, 0.6667, 0.3817], ["Si", 0.8333, 0.1667, 0.3817], ["C", 0.1667, 0.6667, 0.3678], ["C", 0.3333, 0.0, 0.3678], ["C", 0.1667, 0.1667, 0.3678], ["C", 0.3333, 0.5, 0.3678], ["C", 0.5, 0.8333, 0.3678], ["C", 0.5, 0.3333, 0.3678], ["C", 0.6667, 0.6667, 0.3678], ["C", 0.8333, 0.0, 0.3678], ["C", 0.6667, 0.1667, 0.3678], ["C", 0.8333, 0.5, 0.3678], ["C", 0.0, 0.8333, 0.3678], ["C", 0.0, 0.3333, 0.3678], ["H", 0.1667, 0.6667, 0.3442], ["H", 0.3333, 0.0, 0.3442], ["H", 0.1667, 0.1667, 0.3442], ["H", 0.3333, 0.5, 0.3442], ["H", 0.5, 0.8333, 0.3442], ["H", 0.5, 0.3333, 0.3442], ["H", 0.6667, 0.6667, 0.3442], ["H", 0.8333, 0.0, 0.3442], ["H", 0.6667, 0.1667, 0.3442], ["H", 0.8333, 0.5, 0.3442], ["H", 0.0, 0.8333, 0.3442], ["H", 0.0, 0.3333, 0.3442], ["Si", 0.0019, 0.502, 0.9978], ["Si", 0.1661, 0.8381, 0.0008], ["Si", 0.9967, 0.0038, 0.0032], ["Si", 0.1642, 0.3345, 0.9992], ["Si", 0.3308, 0.6668, 0.9995], ["Si", 0.3321, 0.1681, 0.0003], ["Si", 0.4995, 0.5042, 0.0002], ["Si", 0.6651, 0.8363, 0.0011], ["Si", 0.4956, 0.0016, 0.9998], ["Si", 0.6622, 0.3345, 0.9981], ["Si", 0.8338, 0.6747, 0.0001], ["Si", 0.8346, 0.1694, 0.0003], ["C", 0.1658, 0.6697, 0.0129], ["C", 0.3316, 0.0019, 0.0145], ["C", 0.1663, 0.17, 0.014], ["C", 0.3309, 0.5009, 0.0136], ["C", 0.4966, 0.8348, 0.0134], ["C", 0.4991, 0.3364, 0.0134], ["C", 0.6663, 0.6696, 0.0143], ["C", 0.8299, 0.0019, 0.0151], ["C", 0.6655, 0.169, 0.0126], ["C", 0.8323, 0.5025, 0.0111], ["C", 0.0002, 0.8371, 0.0149], ["C", 0.9998, 0.3365, 0.0139], ["Si", 0.1666, 0.6669, 0.055], ["Si", 0.333, 0.0001, 0.0557], ["Si", 0.1671, 0.1678, 0.0556], ["Si", 0.3326, 0.4999, 0.0552], ["Si", 0.499, 0.8335, 0.0553], ["Si", 0.5001, 0.334, 0.0552], ["Si", 0.6667, 0.667, 0.0556], ["Si", 0.8324, 0.0003, 0.0561], ["Si", 0.6665, 0.1673, 0.0549], ["Si", 0.833, 0.5, 0.0544], ["Si", 0.0001, 0.8337, 0.056], ["Si", 0.0002, 0.3343, 0.0552], ["C", 0.1667, 0.5, 0.0692], ["C", 0.3333, 0.8333, 0.0692], ["C", 0.1667, 1.0, 0.0692], ["C", 0.3333, 0.3333, 0.0692], ["C", 0.5, 0.6667, 0.0692], ["C", 0.5, 0.1667, 0.0692], ["C", 0.6667, 0.5, 0.0692], ["C", 0.8333, 0.8333, 0.0692], ["C", 0.6667, 1.0, 0.0692], ["C", 0.8333, 0.3333, 0.0692], ["C", 0.0, 0.6667, 0.0692], ["C", 0.0, 0.1667, 0.0692], ["Si", 0.1667, 0.5, 0.1109], ["Si", 0.3333, 0.8333, 0.1109], ["Si", 0.1667, 1.0, 0.1109], ["Si", 0.3333, 0.3333, 0.1109], ["Si", 0.5, 0.6667, 0.1109], ["Si", 0.5, 0.1667, 0.1109], ["Si", 0.6667, 0.5, 0.1109], ["Si", 0.8333, 0.8333, 0.1109], ["Si", 0.6667, 1.0, 0.1109], ["Si", 0.8333, 0.3333, 0.1109], ["Si", 0.0, 0.6667, 0.1109], ["Si", 0.0, 0.1667, 0.1109], ["C", 0.1667, 0.6667, 0.1248], ["C", 0.3333, 0.0, 0.1248], ["C", 0.1667, 0.1667, 0.1248], ["C", 0.3333, 0.5, 0.1248], ["C", 0.5, 0.8333, 0.1248], ["C", 0.5, 0.3333, 0.1248], ["C", 0.6667, 0.6667, 0.1248], ["C", 0.8333, 0.0, 0.1248], ["C", 0.6667, 0.1667, 0.1248], ["C", 0.8333, 0.5, 0.1248], ["C", 0.0, 0.8333, 0.1248], ["C", 0.0, 0.3333, 0.1248], ["Si", 0.1667, 0.6667, 0.1663], ["Si", 0.3333, 0.0, 0.1663], ["Si", 0.1667, 0.1667, 0.1663], ["Si", 0.3333, 0.5, 0.1663], ["Si", 0.5, 0.8333, 0.1663], ["Si", 0.5, 0.3333, 0.1663], ["Si", 0.6667, 0.6667, 0.1663], ["Si", 0.8333, 0.0, 0.1663], ["Si", 0.6667, 0.1667, 0.1663], ["Si", 0.8333, 0.5, 0.1663], ["Si", 0.0, 0.8333, 0.1663], ["Si", 0.0, 0.3333, 0.1663], ["C", 1.0, 0.5, 0.1801], ["C", 0.1667, 0.8333, 0.1801], ["C", 0.0, 0.0, 0.1801], ["C", 0.1667, 0.3333, 0.1801], ["C", 0.3333, 0.6667, 0.1801], ["C", 0.3333, 0.1667, 0.1801], ["C", 0.5, 0.5, 0.1801], ["C", 0.6667, 0.8333, 0.1801], ["C", 0.5, 1.0, 0.1801], ["C", 0.6667, 0.3333, 0.1801], ["C", 0.8333, 0.6667, 0.1801], ["C", 0.8333, 0.1667, 0.1801], ["Si", 1.0, 0.5, 0.2218], ["Si", 0.1667, 0.8333, 0.2218], ["Si", 0.0, 0.0, 0.2218], ["Si", 0.1667, 0.3333, 0.2218], ["Si", 0.3333, 0.6667, 0.2218], ["Si", 0.3333, 0.1667, 0.2218], ["Si", 0.5, 0.5, 0.2218], ["Si", 0.6667, 0.8333, 0.2218], ["Si", 0.5, 1.0, 0.2218], ["Si", 0.6667, 0.3333, 0.2218], ["Si", 0.8333, 0.6667, 0.2218], ["Si", 0.8333, 0.1667, 0.2218], ["C", 0.1667, 0.6667, 0.2357], ["C", 0.3333, 0.0, 0.2357], ["C", 0.1667, 0.1667, 0.2357], ["C", 0.3333, 0.5, 0.2357], ["C", 0.5, 0.8333, 0.2357], ["C", 0.5, 0.3333, 0.2357], ["C", 0.6667, 0.6667, 0.2357], ["C", 0.8333, 0.0, 0.2357], ["C", 0.6667, 0.1667, 0.2357], ["C", 0.8333, 0.5, 0.2357], ["C", 0.0, 0.8333, 0.2357], ["C", 0.0, 0.3333, 0.2357], ["H", 0.1667, 0.6667, 0.2592], ["H", 0.3333, 0.0, 0.2592], ["H", 0.1667, 0.1667, 0.2592], ["H", 0.3333, 0.5, 0.2592], ["H", 0.5, 0.8333, 0.2592], ["H", 0.5, 0.3333, 0.2592], ["H", 0.6667, 0.6667, 0.2592], ["H", 0.8333, 0.0, 0.2592], ["H", 0.6667, 0.1667, 0.2592], ["H", 0.8333, 0.5, 0.2592], ["H", 0.0, 0.8333, 0.2592], ["H", 0.0, 0.3333, 0.2592], ["O", 0.5334, 0.3494, 0.6946], ["O", 0.8654, 0.6454, 0.8611], ["O", 0.51, 0.8859, 0.6899], ["Ta", 0.6719, 0.0112, 0.6693], ["O", 0.3494, 0.5499, 0.9124], ["O", 0.6915, 0.8571, 0.6398], ["O", 0.7084, 0.657, 0.6881], ["O", 0.1553, 0.848, 0.9638], ["O", 0.2163, 0.6434, 0.787], ["O", 0.3067, 0.994, 0.6878], ["O", 0.0784, 0.6106, 0.8414], ["Ta", 0.5441, 0.3437, 0.7367], ["O", 0.8359, 0.4736, 0.6831], ["O", 0.1666, 0.1739, 0.6965], ["Ta", 0.545, 0.0197, 0.7728], ["O", 0.0274, 0.3279, 0.8163], ["Sn", 0.3216, 0.8267, 0.6684], ["Ta", 0.4846, 0.6552, 0.8757], ["O", 0.3126, 0.1572, 0.6392], ["O", 0.3558, 0.3558, 0.735], ["O", 0.8365, 0.1155, 0.8637], ["O", 0.6428, 0.3741, 0.833], ["Ta", 0.6516, 0.9993, 0.8887], ["O", 0.0321, 0.3105, 0.9135], ["O", 0.8973, 0.0578, 0.8034], ["Ta", 0.183, 0.0424, 0.67], ["O", 0.1321, 0.3153, 0.641], ["O", 0.8055, 0.0165, 0.9148], ["O", 0.0754, 0.0389, 0.9165], ["Ta", 0.0102, 0.8566, 0.9419], ["O", 0.0167, 0.506, 0.9623], ["O", 0.5104, 0.8285, 0.9105], ["Ta", 0.7211, 0.5817, 0.8338], ["O", 0.9634, 0.7414, 0.9101], ["O", 0.3409, 0.1619, 0.9648], ["O", 0.044, 0.368, 0.6968], ["O", 0.5681, 0.0701, 0.8577], ["O", 0.5628, 0.8928, 0.7978], ["Ta", 0.8837, 0.2385, 0.7807], ["O", 0.7372, 0.1881, 0.6884], ["Sn", 0.1607, 0.5019, 0.934], ["O", 0.5467, 0.5442, 0.8554], ["O", 0.6119, 0.1265, 0.9129], ["O", 0.1678, 0.2439, 0.8644], ["O", 0.7418, 0.0596, 0.7577], ["O", 0.8254, 0.6708, 0.6392], ["Ta", 0.1808, 0.5345, 0.8207], ["O", 0.2602, 0.5189, 0.7402], ["O", 0.8258, 0.1775, 0.6392], ["O", 0.3335, 0.686, 0.641], ["O", 0.3682, 0.1595, 0.9074], ["O", 0.7371, 0.498, 0.7367], ["Ta", 0.971, 0.1453, 0.9353], ["O", 0.8517, 0.7122, 0.9645], ["O", 0.5561, 0.6969, 0.7616], ["Ta", 0.5218, 0.6804, 0.9392], ["O", 0.6097, 0.8387, 0.8609], ["O", 0.5305, 0.4253, 0.7749], ["O", 0.0103, 0.8743, 0.6878], ["O", 0.4233, 0.0577, 0.7979], ["Ta", 0.4132, 0.5112, 0.7676], ["Ta", 0.9039, 0.3543, 0.6691], ["Ta", 0.1549, 0.314, 0.7207], ["O", 0.4801, 0.0083, 0.9637], ["O", 0.6792, 0.3467, 0.6385], ["O", 0.1947, 0.8993, 0.8753], ["O", 0.9946, 0.4879, 0.6377], ["O", 0.2133, 0.692, 0.7021], ["O", 0.6549, 0.8303, 0.9652], ["Ta", 0.8398, 0.8293, 0.6688], ["O", 0.8066, 0.9676, 0.6882], ["Sn", 0.7313, 0.8693, 0.7839], ["Ta", 0.9866, 0.1303, 0.8425], ["O", 0.9243, 0.4058, 0.7643], ["O", 0.845, 0.5872, 0.7995], ["Ta", 0.5302, 0.1732, 0.8307], ["O", 0.5057, 0.5268, 0.9644], ["O", 0.5309, 0.4936, 0.64], ["O", 0.5463, 0.1797, 0.7452], ["O", 0.8519, 0.1656, 0.9647], ["Ta", 0.0601, 0.7029, 0.8767], ["Ta", 0.4916, 0.1598, 0.939], ["O", 0.9881, 0.0063, 0.9668], ["O", 0.7203, 0.7367, 0.8156], ["Ta", 0.6653, 0.4804, 0.6668], ["O", 0.36, 0.1595, 0.8473], ["O", 0.0217, 0.9836, 0.8534], ["O", 0.1252, 0.6171, 0.9028], ["O", 0.6371, 0.3174, 0.9616], ["O", 0.0031, 0.9845, 0.6399], ["O", 0.3941, 0.8702, 0.7482], ["O", 0.0698, 0.7209, 0.7492], ["O", 0.1532, 0.3272, 0.9629], ["O", 0.5133, 0.9968, 0.6397], ["Ta", 0.8772, 0.6444, 0.7612], ["Ta", 0.2298, 0.693, 0.7427], ["O", 0.6236, 0.6634, 0.9085], ["O", 0.3183, 0.6056, 0.8517], ["O", 0.0381, 0.2282, 0.7517], ["O", 0.8525, 0.8028, 0.7602], ["O", 0.1778, 0.8505, 0.6406], ["Ta", 0.2167, 0.0976, 0.8772], ["O", 0.3171, 0.4719, 0.8027], ["O", 0.3327, 0.6571, 0.9628], ["O", 0.7004, 0.1938, 0.7999]]}, "structure_after_r2scan": {"lattice_angstrom": [[9.228, 5.328, 0.0], [-9.228, 5.328, 0.0], [0.0, 0.0, 45.411]], "sites_fractional": [["Si", 0.9995, 0.5003, 0.6012], ["Si", 0.1691, 0.8339, 0.6039], ["Si", 0.0012, 0.9981, 0.6033], ["Si", 0.1546, 0.3318, 0.6072], ["Si", 0.3337, 0.6675, 0.6053], ["Si", 0.3303, 0.1661, 0.6034], ["Si", 0.5039, 0.4965, 0.6058], ["Si", 0.6694, 0.834, 0.6032], ["Si", 0.5033, 0.9996, 0.6034], ["Si", 0.6654, 0.3307, 0.6012], ["Si", 0.8333, 0.665, 0.6022], ["Si", 0.8338, 0.1679, 0.6009], ["C", 0.1685, 0.668, 0.5898], ["C", 0.3354, 0.0006, 0.5902], ["C", 0.164, 0.1683, 0.5908], ["C", 0.3323, 0.4972, 0.5935], ["C", 0.5013, 0.832, 0.59], ["C", 0.4975, 0.3307, 0.5895], ["C", 0.6661, 0.6661, 0.59], ["C", 0.8354, 0.0001, 0.5895], ["C", 0.6659, 0.1646, 0.5886], ["C", 0.8322, 0.4998, 0.5885], ["C", 0.0015, 0.8321, 0.5897], ["C", 0.9981, 0.3337, 0.5881], ["Si", 0.1674, 0.6673, 0.5482], ["Si", 0.3339, 0.0001, 0.5484], ["Si", 0.1659, 0.1676, 0.5487], ["Si", 0.3329, 0.4989, 0.5498], ["Si", 0.5001, 0.8326, 0.5484], ["Si", 0.4989, 0.3328, 0.5481], ["Si", 0.6658, 0.6663, 0.5483], ["Si", 0.834, 1.0, 0.5479], ["Si", 0.666, 0.166, 0.5475], ["Si", 0.8331, 0.5001, 0.5475], ["Si", 0.0005, 0.833, 0.5481], ["Si", 0.0001, 0.3332, 0.5475], ["C", 0.1667, 0.5, 0.5343], ["C", 0.3333, 0.8333, 0.5343], ["C", 0.1667, 1.0, 0.5343], ["C", 0.3333, 0.3333, 0.5343], ["C", 0.5, 0.6667, 0.5343], ["C", 0.5, 0.1667, 0.5343], ["C", 0.6667, 0.5, 0.5343], ["C", 0.8333, 0.8333, 0.5343], ["C", 0.6667, 1.0, 0.5343], ["C", 0.8333, 0.3333, 0.5343], ["C", 0.0, 0.6667, 0.5343], ["C", 0.0, 0.1667, 0.5343], ["Si", 0.1667, 0.5, 0.4926], ["Si", 0.3333, 0.8333, 0.4926], ["Si", 0.1667, 1.0, 0.4926], ["Si", 0.3333, 0.3333, 0.4926], ["Si", 0.5, 0.6667, 0.4926], ["Si", 0.5, 0.1667, 0.4926], ["Si", 0.6667, 0.5, 0.4926], ["Si", 0.8333, 0.8333, 0.4926], ["Si", 0.6667, 1.0, 0.4926], ["Si", 0.8333, 0.3333, 0.4926], ["Si", 0.0, 0.6667, 0.4926], ["Si", 0.0, 0.1667, 0.4926], ["C", 0.1667, 0.6667, 0.4787], ["C", 0.3333, 0.0, 0.4787], ["C", 0.1667, 0.1667, 0.4787], ["C", 0.3333, 0.5, 0.4787], ["C", 0.5, 0.8333, 0.4787], ["C", 0.5, 0.3333, 0.4787], ["C", 0.6667, 0.6667, 0.4787], ["C", 0.8333, 0.0, 0.4787], ["C", 0.6667, 0.1667, 0.4787], ["C", 0.8333, 0.5, 0.4787], ["C", 0.0, 0.8333, 0.4787], ["C", 0.0, 0.3333, 0.4787], ["Si", 0.1667, 0.6667, 0.4371], ["Si", 0.3333, 0.0, 0.4371], ["Si", 0.1667, 0.1667, 0.4371], ["Si", 0.3333, 0.5, 0.4371], ["Si", 0.5, 0.8333, 0.4371], ["Si", 0.5, 0.3333, 0.4371], ["Si", 0.6667, 0.6667, 0.4371], ["Si", 0.8333, 0.0, 0.4371], ["Si", 0.6667, 0.1667, 0.4371], ["Si", 0.8333, 0.5, 0.4371], ["Si", 0.0, 0.8333, 0.4371], ["Si", 0.0, 0.3333, 0.4371], ["C", 1.0, 0.5, 0.4234], ["C", 0.1667, 0.8333, 0.4234], ["C", 0.0, 0.0, 0.4234], ["C", 0.1667, 0.3333, 0.4234], ["C", 0.3333, 0.6667, 0.4234], ["C", 0.3333, 0.1667, 0.4234], ["C", 0.5, 0.5, 0.4234], ["C", 0.6667, 0.8333, 0.4234], ["C", 0.5, 1.0, 0.4234], ["C", 0.6667, 0.3333, 0.4234], ["C", 0.8333, 0.6667, 0.4234], ["C", 0.8333, 0.1667, 0.4234], ["Si", 1.0, 0.5, 0.3817], ["Si", 0.1667, 0.8333, 0.3817], ["Si", 0.0, 0.0, 0.3817], ["Si", 0.1667, 0.3333, 0.3817], ["Si", 0.3333, 0.6667, 0.3817], ["Si", 0.3333, 0.1667, 0.3817], ["Si", 0.5, 0.5, 0.3817], ["Si", 0.6667, 0.8333, 0.3817], ["Si", 0.5, 1.0, 0.3817], ["Si", 0.6667, 0.3333, 0.3817], ["Si", 0.8333, 0.6667, 0.3817], ["Si", 0.8333, 0.1667, 0.3817], ["C", 0.1667, 0.6667, 0.3678], ["C", 0.3333, 0.0, 0.3678], ["C", 0.1667, 0.1667, 0.3678], ["C", 0.3333, 0.5, 0.3678], ["C", 0.5, 0.8333, 0.3678], ["C", 0.5, 0.3333, 0.3678], ["C", 0.6667, 0.6667, 0.3678], ["C", 0.8333, 0.0, 0.3678], ["C", 0.6667, 0.1667, 0.3678], ["C", 0.8333, 0.5, 0.3678], ["C", 0.0, 0.8333, 0.3678], ["C", 0.0, 0.3333, 0.3678], ["H", 0.1667, 0.6667, 0.3442], ["H", 0.3333, 0.0, 0.3442], ["H", 0.1667, 0.1667, 0.3442], ["H", 0.3333, 0.5, 0.3442], ["H", 0.5, 0.8333, 0.3442], ["H", 0.5, 0.3333, 0.3442], ["H", 0.6667, 0.6667, 0.3442], ["H", 0.8333, 0.0, 0.3442], ["H", 0.6667, 0.1667, 0.3442], ["H", 0.8333, 0.5, 0.3442], ["H", 0.0, 0.8333, 0.3442], ["H", 0.0, 0.3333, 0.3442], ["Si", 0.0034, 0.4992, 0.9977], ["Si", 0.1668, 0.8353, 0.0009], ["Si", 0.9982, 0.0008, 0.003], ["Si", 0.1658, 0.3315, 0.9998], ["Si", 0.3322, 0.664, 0.9997], ["Si", 0.3338, 0.1659, 0.9999], ["Si", 0.5006, 0.5014, 0.0008], ["Si", 0.6664, 0.8339, 0.0016], ["Si", 0.4967, 0.999, 0.9999], ["Si", 0.6632, 0.3312, 0.9979], ["Si", 0.8337, 0.6715, 0.0002], ["Si", 0.8365, 0.1666, 0.0001], ["C", 0.167, 0.6675, 0.0129], ["C", 0.3326, 0.9998, 0.0144], ["C", 0.1678, 0.167, 0.0139], ["C", 0.3319, 0.4985, 0.0139], ["C", 0.4976, 0.8329, 0.0134], ["C", 0.5004, 0.3339, 0.0133], ["C", 0.6673, 0.6674, 0.0147], ["C", 0.8316, 0.9998, 0.0151], ["C", 0.667, 0.1665, 0.0124], ["C", 0.8332, 0.4999, 0.0107], ["C", 0.0006, 0.8342, 0.0149], ["C", 0.0006, 0.3341, 0.0139], ["Si", 0.1668, 0.6666, 0.055], ["Si", 0.333, 0.9998, 0.0556], ["Si", 0.1674, 0.1672, 0.0555], ["Si", 0.3326, 0.4994, 0.0554], ["Si", 0.499, 0.8331, 0.0553], ["Si", 0.5002, 0.3334, 0.0551], ["Si", 0.6669, 0.6666, 0.0557], ["Si", 0.8327, 0.9999, 0.0561], ["Si", 0.6668, 0.1668, 0.0548], ["Si", 0.833, 0.4994, 0.0543], ["Si", 0.0001, 0.8333, 0.056], ["Si", 0.0002, 0.3337, 0.0552], ["C", 0.1667, 0.5, 0.0692], ["C", 0.3333, 0.8333, 0.0692], ["C", 0.1667, 1.0, 0.0692], ["C", 0.3333, 0.3333, 0.0692], ["C", 0.5, 0.6667, 0.0692], ["C", 0.5, 0.1667, 0.0692], ["C", 0.6667, 0.5, 0.0692], ["C", 0.8333, 0.8333, 0.0692], ["C", 0.6667, 1.0, 0.0692], ["C", 0.8333, 0.3333, 0.0692], ["C", 0.0, 0.6667, 0.0692], ["C", 0.0, 0.1667, 0.0692], ["Si", 0.1667, 0.5, 0.1109], ["Si", 0.3333, 0.8333, 0.1109], ["Si", 0.1667, 1.0, 0.1109], ["Si", 0.3333, 0.3333, 0.1109], ["Si", 0.5, 0.6667, 0.1109], ["Si", 0.5, 0.1667, 0.1109], ["Si", 0.6667, 0.5, 0.1109], ["Si", 0.8333, 0.8333, 0.1109], ["Si", 0.6667, 1.0, 0.1109], ["Si", 0.8333, 0.3333, 0.1109], ["Si", 0.0, 0.6667, 0.1109], ["Si", 0.0, 0.1667, 0.1109], ["C", 0.1667, 0.6667, 0.1248], ["C", 0.3333, 0.0, 0.1248], ["C", 0.1667, 0.1667, 0.1248], ["C", 0.3333, 0.5, 0.1248], ["C", 0.5, 0.8333, 0.1248], ["C", 0.5, 0.3333, 0.1248], ["C", 0.6667, 0.6667, 0.1248], ["C", 0.8333, 0.0, 0.1248], ["C", 0.6667, 0.1667, 0.1248], ["C", 0.8333, 0.5, 0.1248], ["C", 0.0, 0.8333, 0.1248], ["C", 0.0, 0.3333, 0.1248], ["Si", 0.1667, 0.6667, 0.1663], ["Si", 0.3333, 0.0, 0.1663], ["Si", 0.1667, 0.1667, 0.1663], ["Si", 0.3333, 0.5, 0.1663], ["Si", 0.5, 0.8333, 0.1663], ["Si", 0.5, 0.3333, 0.1663], ["Si", 0.6667, 0.6667, 0.1663], ["Si", 0.8333, 0.0, 0.1663], ["Si", 0.6667, 0.1667, 0.1663], ["Si", 0.8333, 0.5, 0.1663], ["Si", 0.0, 0.8333, 0.1663], ["Si", 0.0, 0.3333, 0.1663], ["C", 1.0, 0.5, 0.1801], ["C", 0.1667, 0.8333, 0.1801], ["C", 0.0, 0.0, 0.1801], ["C", 0.1667, 0.3333, 0.1801], ["C", 0.3333, 0.6667, 0.1801], ["C", 0.3333, 0.1667, 0.1801], ["C", 0.5, 0.5, 0.1801], ["C", 0.6667, 0.8333, 0.1801], ["C", 0.5, 1.0, 0.1801], ["C", 0.6667, 0.3333, 0.1801], ["C", 0.8333, 0.6667, 0.1801], ["C", 0.8333, 0.1667, 0.1801], ["Si", 1.0, 0.5, 0.2218], ["Si", 0.1667, 0.8333, 0.2218], ["Si", 0.0, 0.0, 0.2218], ["Si", 0.1667, 0.3333, 0.2218], ["Si", 0.3333, 0.6667, 0.2218], ["Si", 0.3333, 0.1667, 0.2218], ["Si", 0.5, 0.5, 0.2218], ["Si", 0.6667, 0.8333, 0.2218], ["Si", 0.5, 1.0, 0.2218], ["Si", 0.6667, 0.3333, 0.2218], ["Si", 0.8333, 0.6667, 0.2218], ["Si", 0.8333, 0.1667, 0.2218], ["C", 0.1667, 0.6667, 0.2357], ["C", 0.3333, 0.0, 0.2357], ["C", 0.1667, 0.1667, 0.2357], ["C", 0.3333, 0.5, 0.2357], ["C", 0.5, 0.8333, 0.2357], ["C", 0.5, 0.3333, 0.2357], ["C", 0.6667, 0.6667, 0.2357], ["C", 0.8333, 0.0, 0.2357], ["C", 0.6667, 0.1667, 0.2357], ["C", 0.8333, 0.5, 0.2357], ["C", 0.0, 0.8333, 0.2357], ["C", 0.0, 0.3333, 0.2357], ["H", 0.1667, 0.6667, 0.2592], ["H", 0.3333, 0.0, 0.2592], ["H", 0.1667, 0.1667, 0.2592], ["H", 0.3333, 0.5, 0.2592], ["H", 0.5, 0.8333, 0.2592], ["H", 0.5, 0.3333, 0.2592], ["H", 0.6667, 0.6667, 0.2592], ["H", 0.8333, 0.0, 0.2592], ["H", 0.6667, 0.1667, 0.2592], ["H", 0.8333, 0.5, 0.2592], ["H", 0.0, 0.8333, 0.2592], ["H", 0.0, 0.3333, 0.2592], ["O", 0.5432, 0.333, 0.6938], ["O", 0.8649, 0.5871, 0.8659], ["O", 0.5197, 0.8915, 0.69], ["Ta", 0.684, 0.0083, 0.669], ["O", 0.3567, 0.5352, 0.9133], ["O", 0.6933, 0.8513, 0.6399], ["O", 0.7152, 0.6412, 0.6889], ["O", 0.1568, 0.8444, 0.964], ["O", 0.2317, 0.6153, 0.7874], ["O", 0.3085, 0.9846, 0.6878], ["O", 0.0931, 0.5913, 0.8419], ["Ta", 0.5414, 0.3092, 0.7354], ["O", 0.8453, 0.4532, 0.6801], ["O", 0.1598, 0.1564, 0.6952], ["Ta", 0.5594, 0.9986, 0.7703], ["O", 0.0247, 0.3015, 0.8169], ["Sn", 0.3325, 0.8262, 0.6679], ["Ta", 0.488, 0.6255, 0.8766], ["O", 0.3097, 0.1544, 0.6394], ["O", 0.3563, 0.3249, 0.7346], ["O", 0.83, 0.0874, 0.8627], ["O", 0.6348, 0.3342, 0.8358], ["Ta", 0.6465, 0.9797, 0.8893], ["O", 0.0389, 0.2998, 0.9136], ["O", 0.8961, 0.0308, 0.8015], ["Ta", 0.181, 0.0258, 0.669], ["O", 0.1065, 0.3222, 0.6417], ["O", 0.8044, 0.0057, 0.9152], ["O", 0.0696, 0.0206, 0.9158], ["Ta", 0.009, 0.8436, 0.9416], ["O", 0.0216, 0.5005, 0.9622], ["O", 0.5104, 0.8197, 0.9124], ["Ta", 0.726, 0.5405, 0.8381], ["O", 0.9777, 0.7238, 0.9114], ["O", 0.3453, 0.1595, 0.9643], ["O", 0.0689, 0.372, 0.6979], ["O", 0.5519, 0.0278, 0.8568], ["O", 0.5963, 0.8765, 0.7935], ["Ta", 0.8843, 0.2212, 0.7798], ["O", 0.775, 0.1877, 0.6879], ["Sn", 0.1665, 0.4878, 0.9355], ["O", 0.5498, 0.5096, 0.8587], ["O", 0.6094, 0.1147, 0.9116], ["O", 0.1639, 0.2195, 0.8635], ["O", 0.7518, 0.0799, 0.7527], ["O", 0.8286, 0.6622, 0.6388], ["Ta", 0.1866, 0.5059, 0.8207], ["O", 0.2778, 0.5003, 0.7402], ["O", 0.8259, 0.1692, 0.6375], ["O", 0.3336, 0.6804, 0.641], ["O", 0.3631, 0.1403, 0.9063], ["O", 0.7358, 0.4621, 0.7386], ["Ta", 0.9707, 0.1323, 0.9353], ["O", 0.849, 0.7051, 0.9644], ["O", 0.5666, 0.6485, 0.7681], ["Ta", 0.5268, 0.6754, 0.9401], ["O", 0.6076, 0.8112, 0.8628], ["O", 0.5169, 0.3689, 0.7758], ["O", 0.0103, 0.858, 0.6869], ["O", 0.427, 0.0185, 0.7963], ["Ta", 0.4116, 0.4672, 0.7698], ["Ta", 0.9403, 0.3452, 0.6656], ["Ta", 0.1617, 0.2969, 0.721], ["O", 0.482, 0.0035, 0.9636], ["O", 0.67, 0.3317, 0.6369], ["O", 0.194, 0.8776, 0.8744], ["O", 0.9967, 0.4939, 0.6368], ["O", 0.2293, 0.6847, 0.7016], ["O", 0.6576, 0.8272, 0.9657], ["Ta", 0.8372, 0.8122, 0.6689], ["O", 0.8052, 0.95, 0.6888], ["Sn", 0.745, 0.8188, 0.7887], ["Ta", 0.9817, 0.1058, 0.8413], ["O", 0.9255, 0.4, 0.7674], ["O", 0.8372, 0.542, 0.8033], ["Ta", 0.5227, 0.135, 0.8295], ["O", 0.5088, 0.5209, 0.9651], ["O", 0.5371, 0.4887, 0.6408], ["O", 0.5351, 0.1405, 0.7426], ["O", 0.8564, 0.1605, 0.9646], ["Ta", 0.07, 0.6797, 0.8774], ["Ta", 0.4933, 0.1524, 0.9388], ["O", 0.9926, 0.0008, 0.9666], ["O", 0.7438, 0.7137, 0.8237], ["Ta", 0.6797, 0.4661, 0.6664], ["O", 0.3508, 0.1257, 0.8449], ["O", 0.0195, 0.9606, 0.8523], ["O", 0.1454, 0.6067, 0.9037], ["O", 0.6395, 0.3097, 0.9612], ["O", 0.0023, 0.9787, 0.6399], ["O", 0.4083, 0.8389, 0.7481], ["O", 0.0777, 0.6855, 0.7508], ["O", 0.1589, 0.3224, 0.9634], ["O", 0.5164, 0.9935, 0.6398], ["Ta", 0.8839, 0.5882, 0.7643], ["Ta", 0.2411, 0.6675, 0.7416], ["O", 0.6316, 0.6576, 0.9102], ["O", 0.3278, 0.576, 0.851], ["O", 0.0443, 0.219, 0.7527], ["O", 0.8594, 0.7507, 0.7648], ["O", 0.1816, 0.8484, 0.6406], ["Ta", 0.2153, 0.0758, 0.8759], ["O", 0.3075, 0.4207, 0.8039], ["O", 0.3359, 0.6511, 0.9629], ["O", 0.7023, 0.1695, 0.8005]]}, "definitions": "The barrier for holes is the channel's valence edge less the insulator's, and that for electrons is the insulator's conduction edge less the channel's. By our own rule, the glass's valence edge passes over one filled level for every 20 anions, which in oxides usually puts it 0.2 to 0.7 eV under the highest, and with nitrogen can put it further. Its conduction edge passes over up to as many empty levels that are spread over fewer than ten atoms.", "run_times": ["r²SCAN and HSE06 on the channel's crystal (8 atoms): 8 s on 16 vCPUs (Intel Xeon).", "melt, quench and vibrations of the glass with PET-MAD, 6 runs (100 atoms): 911 to 2,819 s each on 4 vCPUs (AMD EPYC, Intel Xeon).", "r²SCAN relaxation of the glass in the DFT code, 6 runs (100 atoms): 251 to 577 s each on 16 vCPUs (Intel Xeon).", "levels of the glass in the DFT code, once with HSE06 and twice with dielectric-dependent PBE0, 6 runs (100 atoms): 369 to 763 s each on 16 vCPUs (Intel Xeon).", "melt and quench of the insulator on the channel with PET-MAD, 10 runs (273 atoms): 1,019 to 1,316 s each on 16 vCPUs (AMD EPYC).", "r²SCAN relaxation of the stack in the DFT code, 10 runs (369 atoms): 295 to 936 s each on 16 vCPUs (Intel Xeon)."]}